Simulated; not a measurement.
{"formula": "Y8PtCu2", "space_group": "C2/m", "property": "Bader charges", "method": {"name": "r²SCAN, with Bader's analysis of the density", "program": "our DFT code", "known_error": "In our tests on over 100 crystals, our DFT code's and VASP's mean charges of an element differed by 0.01 e in the median, and by about 0.3 e at most, in perchlorates, where our DFT code's match a calculation with all the electrons."}, "notes": ["Sites are numbered by element in the order of the structure's list, and are given only where an element's atoms differ by 0.05 e or more.", "A Bader charge is not an oxidation state: in a salt it's usually smaller, and in an alloy it also counts how the atoms share the space.", "Our own script averages the atoms' charges, and gives any maximum of the density on a bond between two like atoms of a non-metal or metalloid to those atoms.", "Electrons between the atoms, as in an electride, count as an atom's unless the density has a maximum there.", "The values leave out spin–orbit coupling."], "caution": "The crystal's structure or ground state is in some doubt; see the notes after the results.", "values": {"mean_charges_e": {"Y": 1.08, "Pt": -3.37, "Cu": -2.64}, "charges_of_unlike_sites_e": {"Y1": 0.75, "Y2": 1.31, "Y3": 1.05, "Y4": 1.21}, "mean_basin_volumes_Å3": {"Y": 21.6, "Pt": 44.1, "Cu": 35.3}}, "structure": {"cell": {"a": 17.489, "b": 5.111, "c": 6.691, "beta": 105.69}, "sites": [["Y", "4i", 0.0893, 0, 0.4411], ["Y", "4i", 0.1686, 0, 0.9787], ["Y", "4i", 0.2986, 0, 0.6649], ["Y", "4i", 0.4645, 0, 0.2087], ["Pt", "2a", 0, 0, 0], ["Cu", "4i", 0.3137, 0, 0.2691]], "relaxed_in": "r²SCAN", "starting_structure": "a calculated one from the Alexandria database"}, "ground_state": {"method": "r²SCAN", "program": "our DFT code", "energy_above_hull_meV_per_atom": 48, "magnetic_order": "ferromagnetic", "kind_of_order_is_decided_in_this_method": false}, "notes_on_the_results": {"notes": ["The remaining notes are on the crystal's structure and ground state.", "The magnetic order is undecided, since the lowest states are too close to rank with confidence. DFT often gives a metal weak moments that the real one lacks, so this one's may not be real."]}, "run_times": {"this_property": ["Our DFT code, r²SCAN single point with Bader charges (11 atoms, 320 k-points, spin-polarised): 76 s on 16 vCPUs (AMD EPYC)."]}}